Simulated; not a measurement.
{"fragment": "TiCpCl", "formula": "TiC5H5Cl", "abbreviations": {"Cp": "cyclopentadienyl, C5H5"}, "face": "C54-TiSi₂(131)", "about": "Part of a network of reactions for the thermal atomic layer deposition of TiSi2 on itself. The slab was cut from the crystal at rev-vdW-DF2's lattice (a = 4.805, b = 8.267, c = 8.541 Å), and is 7.5 Å thick, with its lowest 50% of atoms held and Si and Ti outermost. In rev-vdW-DF2 its surface energy is 10% above that of the lowest face that was tried, (111), at chemical potentials midway between those of the film's equilibria with its two neighbouring solids. In rev-vdW-DF2's tests of this slab with Cl, CO and an adatom, a finer k-mesh than the energies' moved an energy of adsorption by up to 0.01 eV (0.8%), a wider cell (where the site was the same) by 0.008 eV (0.5%), and more held layers by 0.01 eV (0.7%), where the percentages are of those energies' mean size. By rev-vdW-DF2's static energies this ending would take up more Si even at the film's Si-poor limit, so a lone fragment here binds to a face that would probably be partly covered. The film is taken to be this form of the crystal, though it may grow in another, or be amorphous.", "method": "Plane-wave PAW DFT. rev-vdW-DF2 made the structures and vibrations, from starts that learned potentials proposed, and r²SCAN+rVV10, optB88-vdW and RPBE are single points on those structures. optB88-vdW is close kin to rev-vdW-DF2, so their agreement shows little, and RPBE has no dispersion, so it binds large fragments too weakly. A star marks what is adsorbed. Each fragment is alone in its cell on a clean face, where a film that grows is crowded and rough. Energies are electronic, with no zero-point energy unless they say so. The slab is Ti24Si48, with its lowest 36 atoms held, in a cell of 1.11 nm² by 25 Å, with a dipole correction. Its k-mesh is 2×2 shifted for structures and 3×3 shifted for energies, which are extrapolated from a Gaussian smearing of 0.2 eV. Each energy had a search for lower electronic states. rev-vdW-DF2's also tested for a magnet, and the other methods have spin only where it found one. Free molecules and solids were relaxed in rev-vdW-DF2 too, in cells and meshes of their own, and each method has one cutoff for them and the slab. Atoms count as bonded within 1.22 times the sum of their covalent radii plus 0.1 Å, and hollows of different stacking aren't told apart. Wavenumbers are with the slab held still, so by the reduced mass the stretch of a bond to one of its atoms is too low, by up to about half where that atom is much the lighter.", "search": "The learned potential PET-MAD relaxed 112 starts, which were made by docking it at random sites. It then tried 96 changes to the lowest. Another learned potential relaxed 144 more starts. DFT relaxed 2 of the proposed structures.", "known_errors": ["Against 9 binding energies of H, O and small molecules on Ru, Rh and Ir, derived from measurements, the mean absolute error was 0.33 eV (29% of the mean size) in rev-vdW-DF2, 0.49 (43%) in r²SCAN+rVV10, 0.33 (29%) in optB88-vdW and 0.29 (25%) in RPBE. In rev-vdW-DF2, all of them were too strong. RPBE's error is mostly that of NH₃ and two alkanes, which it binds too weakly or not at all. In rev-vdW-DF2, 7 differences between them of over 0.2 eV (0.61 on average) were 25% off, and 100% had the right sign. So rev-vdW-DF2 missed our pass mark (0.2 eV and 25%, with differences under 50% off and 85% right in sign). Trends between faces are barely tested. No measured case had a halogen, a precursor or a large ligand, or was on Mo or a compound.", "In all 26 whole reactions that were checked against tabulated enthalpies (of metal halides, carbonyls and RuO₄), all four methods put the way from the gaseous precursor to the film too far uphill, by a mean 1.6 to 1.9 eV a molecule (47% to 57% of the mean size). Their spread doesn't show this error, and how it's shared among the steps is unknown.", "A random 75 early fragments were searched again, about three times as hard and from another seed. In rev-vdW-DF2 that found a state over 0.1 eV lower (3% of a mean formation energy) in 6 of them, by at most 0.8 eV. The larger ones among them had had about 50 to 65 starts on PET-MAD, where later ones have 112."], "first_starts_that_became_something_else_on_PET-MAD": {"Ti(Cp)* + Cl*": 5, "TiH2(cyclo[CCCHCHCH])* + Cl*": 1, "TiH(cyclo[CCHCHCHCH])Cl*": 1}, "formation_energy_eV": {"reaction": "Ti(solid) + 5 CH4(g) + HCl(g) → TiCpCl* + 8 H2(g)", "rev-vdW-DF2": 0.63, "r²SCAN+rVV10": 1.03, "optB88-vdW": 0.51, "RPBE": 2.48, "range": "1.97 eV, 169% of their mean size (0.52 eV without RPBE)", "signs": "agree"}, "in_rev-vdW-DF2": {"bonded": "Ti to 3 Si and 2 Ti; C to 1 Ti; H to 1 Ti; Cl to 1 Ti", "bonds_to_the_slab_Å": {"Ti1–Si(s)": [2.57, 2.61, 2.91], "Ti1–Ti(s)": [3.0, 3.15], "C4–Ti(s)": [2.44], "H5–Ti(s)": [2.09], "Cl12–Ti(s)": [2.37]}, "own_bonds_Å": {"Ti1–C2": 2.36, "Ti1–C4": 2.3, "C2–C4": 1.44, "Ti1–C6": 2.36, "C4–C6": 1.44, "Ti1–C8": 2.39, "C6–C8": 1.41, "Ti1–C10": 2.38, "C2–C10": 1.41, "C8–C10": 1.42, "Ti1–Cl12": 2.46}, "bader_charge_e": 0.12, "bader_charges_e": {"Ti1": 1.35, "C2": -0.13, "C4": -0.31, "C6": -0.14, "C8": -0.11, "C10": -0.14, "Cl12": -0.68}, "work_function_eV": {"clean": 4.38, "with_it": 4.03}, "d_band_centre_of_the_bonded_atoms_when_clean_eV": 0.95, "largest_move_of_a_slab_atom_Å": 0.12, "wavenumbers_cm-1": "57 71 82 87 140 158 184 227 273 302 334 355 585 597 778 791 811 826 849 894 931 978 1036 1043 1069 1108 1223 1323 1360 1404 1415 2719 3125 3132 3142 3154", "poses_and_their_eV_above_it_on_the_structures_mesh": [["Ti to 3 Si and 2 Ti; C to 1 Ti; H to 1 Ti; Cl to 1 Ti", 0.0], ["Ti to 3 Si and 2 Ti; C to 1 Ti; H to 1 Ti; Cl to 1 Ti", 0.03]], "structure_Å": "Ti1 0.00 0.00 1.66; C2 0.92 1.79 2.89; H3 0.74 2.84 2.64; C4 1.97 0.98 2.34; H5 2.89 1.39 1.85; C6 1.92 -0.29 3.01; H7 2.59 -1.13 2.83; C8 0.82 -0.27 3.89; H9 0.48 -1.11 4.50; C10 0.20 1.01 3.81; H11 -0.69 1.32 4.36; Cl12 -1.36 -1.92 2.37; Si(s) 0.80 -1.13 -0.56; Si(s) -1.91 0.09 -0.54; Si(s) -0.33 1.97 0.04; Ti(s) -1.37 -2.32 0.03; Ti(s) 2.29 0.84 -0.07"}, "run_times": ["a search for a fragment's poses with the learned potential PET-MAD (84 atoms): 700 s on 16 vCPUs (AMD EPYC).", "relaxations with a learned potential, and not DFT (84 atoms): 25 s on one shared H100.", "rev-vdW-DF2 relaxation of a slab, 3 runs (72 to 84 atoms): 31 to 308 s each on 16 vCPUs (AMD EPYC, Intel Xeon).", "rev-vdW-DF2 single point on a slab, with a search for lower electronic states, 3 runs (72 to 84 atoms): 14 to 710 s each on 16 vCPUs (AMD EPYC, Intel Xeon).", "r²SCAN+rVV10 single point on a slab, with a search for lower electronic states, 2 runs (72 to 84 atoms): 104 to 227 s each on 16 vCPUs (AMD EPYC, Intel Xeon).", "optB88-vdW single point on a slab, with a search for lower electronic states, 2 runs (72 to 84 atoms): 31 to 41 s each on 16 vCPUs (AMD EPYC).", "RPBE single point on a slab, with a search for lower electronic states, 2 runs (72 to 84 atoms): 40 to 76 s each on 16 vCPUs (Intel Xeon).", "rev-vdW-DF2 force constants of an adsorbate by finite differences in the DFT code, 2 runs (84 atoms): 734 to 1,608 s each on 16 vCPUs (Intel Xeon)."]}